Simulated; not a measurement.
{"formula": "CoF2", "space_group": "P4_2/mnm", "property": "relaxed structure and ground state", "method": {"name": "revPBE+D3", "program": "dft", "in_general": "The crystal is relaxed with density functional theory in a plane-wave PAW code, using revPBE+D3, with spin. That is revPBE, a GGA functional, with the D3(BJ) correction for dispersion forces. DFT starts from a learned potential's guess (PET-MAD or PET-OMat) where that lies near the starting structure, and from the starting structure too where the guess goes far. A few collinear magnetic orders are tried wherever a moment survives, and the relaxation keeps the starting symmetry unless such an order lowers it. All this is at 0 K, for perfectly ordered crystals, without zero-point energy, spin–orbit coupling or a Hubbard U."}, "caution": "Some of these results are doubtful; see the notes after them.", "structure": {"cell": {"a": 4.731, "c": 3.225}, "sites": [["Co", "2a", 0, 0, 0], ["F", "4f", 0.303, 0.303, 0]], "relaxed_in": "revPBE+D3", "starting_structure": "a measured one from the Crystallography Open Database", "before_relaxation": {"space_group": "P4_2/mnm", "cell": {"a": 4.696, "c": 3.179}, "sites": [["Co", "2a", 0, 0, 0], ["F", "4f", 0.3034, 0.3034, 0]]}}, "values": {"volume_Å3_per_atom": 12.03, "density_g_per_cm3": 4.46, "formation_energy_eV_per_atom": -1.623, "band_gap_eV": 0.68, "least_direct_gap_eV": 0.76, "magnetic_order": "antiferromagnetic", "net_spin_moment_μB_per_formula_unit": 0.0, "largest_atomic_spin_moment_μB": 2.53}, "measured": ["Measured at 293 K: a = 4.696 Å and c = 3.179 Å (O'Toole and Streltsov, Acta Crystallographica B, 2001; COD 2103614). The relaxed volume is 3.0% larger. In the measured cell, the relaxed fractional coordinates put every atom within 0.01 Å of its measured place."], "notes_on_the_results": {"notes": ["Relaxed CoF₂: space group P4_2/mnm, 6 atoms in the primitive cell, 12.03 Å³ per atom, 4.46 g/cm³", "Neighbours: Co has 6 F (2 at 2.03 and 4 at 2.08 Å) [CoF₆ octahedron, angles 79 to 101°]. F has 3 Co (1 at 2.03 and 2 at 2.08 Å). The shortest Co–Co distance is 3.23 Å.", "Formation energy: −1.623 eV per atom, from ferromagnetic hcp Co (space group P6_3/mmc) and F₂ molecules.", "D3's coefficients for Co aren't steady in this crystal. As its lengths go from 85% to 102%, their change moves D3's energy by 53 meV per atom, by the program s-dftd3. In our tests of HSE06+D3, crystals in which it moved by over 8 meV per atom typically came out 2% larger in volume than in r²SCAN+rVV10, and others 3% smaller. So this cell and its energy may be false.", "Magnetism: antiferromagnetic, with no net moment. Spins are parallel out to 3.23 Å, and opposed in all of the Co–Co pairs at 3.71 Å and in none at 4.73 Å. The spins form alternating (100) layers, 2.4 Å apart. The moments within atomic spheres, whose radii are about 0.4 of each atom's shortest bond and so grow with it, are Co ±2.53 μB.", "This is the lowest state found from ten collinear starts. On the structure relaxed from parallel spins, rougher runs with fewer k-points give the states these energies in meV per Co, by the share of Co–Co pairs that are opposed: this order (none at 3.25 Å, all at 3.71 Å and none at 4.71 Å), −21; half at 3.25 Å, 3/4 at 3.71 Å and none at 4.71 Å, −18.8; all at 3.25 Å, half at 3.71 Å and half at 4.71 Å, −17.1; all at 3.25 Å, half at 3.71 Å and none at 4.71 Å, −15.8; parallel, 0. With each relaxed and with the full k-points, this state lies 22 meV per Co below parallel spins. The list leaves out further states, from −15.5 up.", "Band gap (revPBE+D3): 0.68 eV, indirect, from M to A. The least direct gap is 0.76 eV, at a point near k = (0.22, 0.22, 0.5). Here k is in the reciprocal axes of the conventional cell."], "on_the_method": {"caveats": ["D3's coefficients for Co aren't steady in this crystal. As its lengths go from 85% to 102%, their change moves D3's energy by 53 meV per atom, by the program s-dftd3. In our tests of HSE06+D3, crystals in which it moved by over 8 meV per atom typically came out 2% larger in volume than in r²SCAN+rVV10, and others 3% smaller. So this cell and its energy may be false.", "D3's coefficients change steeply with this crystal's size, which may have given it a false cell, energy, modulus or magnetic order."]}}, "run_times": {"this_calculation": ["revPBE+D3 single point, 17 runs: from 1 s (6 atoms, 160 k-points, light settings) to 21 s (24 atoms, 50 k-points, spin-polarised, light settings) on 4 vCPUs (AMD EPYC), summing to 2.2 min.", "revPBE+D3 relaxation, 2 runs (6 atoms, spin-polarised): 19 s (250 k-points, 6 steps) and 28 s (504 k-points, 5 steps) on 4 vCPUs (AMD EPYC).", "revPBE+D3 single point with band energies, 2 runs (6 atoms, 504 k-points, spin-polarised): 11 s (bands at 45 k-points) and 17 s (bands at 269 k-points) on 4 vCPUs (AMD EPYC).", "s-dftd3, D3 dispersion energies at several volumes (6 atoms): 1 s on 4 vCPUs (AMD EPYC).", "Together these used 14 vCPU-minutes."]}}